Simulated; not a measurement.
{"formula": "ScSiSe3", "space_group": "R-3", "property": "point defect", "of": {"defect": "P on Se's site"}, "method": {"name": "r²SCAN+rVV10 supercell at one k-point, searched from several starting structures in PBEsol, corrected for its size, and set against HSE06's band edges", "program": "VASP 6.6.1, with our DFT code for the band edges and the permittivity, and pydefect 0.10.1 for the correction", "known_error": "Twenty-four acceptors' levels were 0.26 eV from measured ones on average, and mostly too deep, and localised holes were up to 0.8 eV too deep; formation energies were 0.5 eV off for Schottky and Frenkel pairs, nearly all in halides, and a like calculation of neutral oxygen vacancies was 0.8 eV off."}, "notes": ["Charges from +1 to −1 were calculated, in a supercell of 50 atoms whose images lie 10.0 Å apart. There, at one mean-value k-point, away from Γ, VASP relaxed ten defect structures with PBEsol, and then, with r²SCAN+rVV10, the best at each charge that the defect held. A relaxation stops, often at its first step in the second functional, once it is predicted to gain under 4 meV more in the first or 8 meV in the second, and that gain is counted. One that runs out of steps may have up to 50 meV left. The size correction (after Kumagai and Oba) uses a static permittivity of 5.7 to 14.7 by axis.", "The remaining notes are on the crystal's structure and ground state.", "The gap in r²SCAN+rVV10 is typically 20 to 30% too narrow, by our tests."], "caution": "Some of these results are doubtful; see the notes after them.", "structure": {"cell": {"a": 6.492, "c": 19.977}, "sites": [["Sc", "6c", 0, 0, 0.1664], ["Si", "6c", 0, 0, 0.4437], ["Se", "18f", -0.0004, 0.34, 0.5857]], "relaxed_in": "r²SCAN+rVV10", "starting_structure": "a guess, made by putting other elements into another crystal's structure, and relaxing or resizing it with learned potentials"}, "values": {"host_band_gap_eV": 2.03, "stable_charges": [1, 0, -1], "transition_levels": [{"charges": "+1/0", "above_valence_band_eV": null, "below_conduction_band_eV": null}, {"charges": "0/-1", "above_valence_band_eV": 1.0, "below_conduction_band_eV": 1.03, "kind": "hole localised at the defect"}], "formation_energy_with_fermi_level_at_valence_band_top_eV": {"+1": 0.97, "0": 1.73, "-1": 2.73}, "formation_energy_with_fermi_level_in_mid_gap_eV": 1.71, "growth_for_these_energies": {"favours_the_defect": "most", "chemical_potentials_from_elements_at_0_K_eV": {"P": -0.32, "Se": -0.74}, "in_equilibrium_with": ["solid Sc₂Se₃ from the Materials Project", "solid SiSe₂ (structure by analogy)", "solid SiP from the Materials Project"]}, "unpaired_electrons": {"+1": 0, "0": 1, "-1": 0}}, "ground_state": {"method": "r²SCAN+rVV10", "program": "our DFT code", "energy_above_hull_meV_per_atom": 0, "magnetic_order": "none"}, "notes_on_the_results": {"notes": ["Aligned by the mean electrostatic potential, HSE06's valence-band top lies 0.28 eV below r²SCAN+rVV10's, and its conduction-band bottom 0.29 eV above r²SCAN+rVV10's, whose gap is 1.47 eV with the supercell's settings. Unless it is said below, a deep level stays put while those edges move, so its depth changes by that edge's shift.", "The level (+1/0) isn't settled, since if the localised hole comes out too deep, it comes out too near the valence band. The crossing (+1/−1) doesn't depend on that, and lies 0.88 eV above the valence-band top. At the level (0/−1) the hole is localised on a single P (one with 2 Sc and 1 Si neighbours). Its energy is taken from the orbital that it empties, in the distorted cell with that orbital filled, since r²SCAN would spread it out, and moves with the valence-band top from r²SCAN to HSE06. In our tests holes that spread this far over their neighbours came out 0.2 to 0.3 eV too deep in a cell of the usual size.", "At a charge of −1, it has 1 Si at 2.17 Å and 2 Sc at 2.59 Å, where Se had 1 Si at 2.29 Å and 2 Sc at 2.74 Å. At a charge of +1, it has 2 Si at 2.25 Å and 2 Sc at 2.71 Å, where Se had 1 Si at 2.29 Å and 2 Sc at 2.74 Å, and lies 0.9 Å off the site, and one Se atom has moved 0.9 Å towards the defect's site. At a charge of 0 the defect has the localised hole. 35% of its orbital is on one P, with 9% on one Si, 17% in all on two Sc and 8% on one Se, up to 5.4 Å away. The P's bond to Si, of 2.17 Å, hardly changes, and its 2 bonds to Sc, of 2.59 Å, lengthen by 0.05 Å.", "The following capture's numbers are only for information, and aren't settled, since the carrier is loosely trapped, and in GaN such a one's emission came out 0.8 eV too low. At a charge of 0 the defect can capture an electron from the conduction-band bottom, which frees 1.03 eV. The atoms then move, by 2.2 amu^½ Å in mass-weighted distance, and give 0.31 eV to phonons, so the emission peaks at 0.72 eV. Of that relaxation, 0.08 eV is the correction for the cell's size, mostly for the ions' polarisation beyond it. The motion and its forces are only those within the cell. By the forces that set off that motion, the phonons' mean energy is 37 meV, and so the Huang–Rhys factor is 8.5. That makes the band 0.25 eV wide at half its height in the cold, and 0.32 eV at 300 K. The two states' parabolas cross 0.42 eV up, which is the classical barrier to capture without light. Any error in HSE06's gap passes into these energies.", "By this method a hole also traps itself in the perfect crystal, by perhaps 0.15 eV, so no more than the rest of its depth binds it to the defect.", "These numbers aren't settled, and are only for information. Counted from the valence-band top, the runs put the level (+1/0) at 0.76 eV.", "The charge 0 is stable by only 0.12 eV, which is within this method's error, so it may not be stable at all. Only the nearest neighbours are listed, so longer bonds may be left out."]}, "run_times": {"this_property": ["Our DFT code, r²SCAN single point, 2 runs (10 atoms): 7 s (50 k-points) and 13 s (196 k-points) on 4 vCPUs (AMD EPYC).", "Our DFT code, r²SCAN single point with band energies, 4 runs (10 atoms): from 7 s (98 k-points, bands at 4 k-points) to 16 s (50 k-points, bands at 65 k-points) on 4 vCPUs (AMD EPYC), summing to 48 s.", "Our DFT code, HSE06 single point with band energies (10 atoms, 81 k-points, bands at 3 k-points): 13 min on 16 vCPUs (AMD EPYC).", "Our DFT code, r²SCAN DFPT Γ-point phonons, permittivity and Born charges with their ground state (10 atoms, 81 k-points, further k-points of its own for the field's response): 57 s on 16 vCPUs (AMD EPYC).", "pydefect, finite-size charge corrections, 39 runs: 2 to 4 s each on 4 vCPUs, summing to 2.1 min.", "Its runs, timed or not, include those on the perfect crystal, and any on an element, but not those behind its hull of competing phases."]}}